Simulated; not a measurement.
{"material": "amorphous SiO₂/largely crystalline HfO₂ with an oxide layer of 75% Mo and 25% Gd", "family": "dipole layers between amorphous silica and largely crystalline hafnia", "design": {"dopant": "Mo", "codopant": "Gd", "share": 25}, "added_cations_1e14_per_cm2": {"Gd": 1.81, "Mo": 5.44}, "method": "Learned potentials made this structure. NEP89 quenched the two films, and PET-MAD relaxed them, and then, with every mass set to 25 u, melted the middle of the stack at 5000 K, held it at 3200 K for 4.5 ps, cooled it to 1400 K in 9 ps and then to 100 K, and relaxed it. r²SCAN in VASP at 420 eV (PAW, Γ point, dipole correction) then relaxed it for up to 12 steps, towards 0.12 eV/Å. Atoms tagged 0 stayed where the potentials put them, and those tagged 2 moved as one body. A threshold shift is the vacuum step of a blank, which is the same stack with a layer of HfO₂, less this stack's. The learned potential is poor for open 4f shells, so it melted Y in place of Gd, and only the DFT relaxation tells the two apart. There Gd is trivalent, with its 4f electrons held in the core, so their levels are left out of the gap. Our DFT code has no PAW file of Eu, Gd or Yb with 4f in the core, so VASP calculated these cells. The undoped ones are our DFT code's.", "check_against_measurements": "This method missed its check: for six elements, differences between mean shifts were 0.32 V off, where 0.25 was allowed and predicting no change gives 0.44. That supports a large change's direction, and not its size. The other quantities are unchecked. Measured with Gd alone, in other stacks: about −0.35 V from a cap of unknown dose, though +0.11 V without the gate's silicon overlayer (Caraveo-Frescas et al., Applied Physics Letters, 2012). No measured shift was compared for Mo.", "limits": "There is no silicon channel, gate metal or fixed charge, and the layer was put at the interface by hand. The potentials have no explicit long-range electrostatics. PET-MAD's energies favour large dipoles more than r²SCAN's do, so it probably exaggerates differences between layers. The slab's free faces can set its gap. The melt's height is fixed by an assumed volume for each oxide, which the added thickness mostly repeats.", "note": "This is one small glass. Its step scatters from glass to glass by 0.6 to 1.2 V, depending on the layer, so only the mean of many is a prediction. A state's shares are of its weight inside VASP's PAW spheres, and another division would give other shares.", "zero_of_the_shifts": "The blank only adds HfO₂ to HfO₂, which should shift nothing, yet its vacuum step lies 0.26 ± 0.05 V from that of the stack with no layer, for an unknown cause. So the zero of these shifts is unsure by about that much, and those from the blank were mostly more negative than the measured ones.", "threshold_shift_of_all_cells_V": {"mean": -0.372, "standard_error": 0.076, "cells": 127, "mean_from_the_stack_with_no_layer": -0.111}, "r2SCAN": {"vacuum_step_hafnia_less_silica_eV": -1.16, "slab_gap_eV": 2.618, "highest_filled_state_shares": {"Si": 0.0, "O": 0.87, "Hf": 0.11, "Mo": 0.0, "Gd": 0.01}, "lowest_empty_state_shares": {"Si": 0.02, "O": 0.25, "Hf": 0.0, "Mo": 0.73, "Gd": 0.0}, "threshold_shift_V": -1.145, "largest_force_left_eV_per_angstrom": 0.223, "dopants": {"Gd": {"effective_coordination_number": 6.43, "oxygen_bond_angstrom": 2.306, "share_of_its_oxygens_on_Si": 0.07, "share_of_its_oxygens_on_Hf": 0.93}, "Mo": {"effective_coordination_number": 3.76, "oxygen_bond_angstrom": 1.782, "share_of_its_oxygens_on_Si": 0.36, "share_of_its_oxygens_on_Hf": 0.24}}, "Si_O_Si_bridges": 42, "oxygens_on_one_Si": 12, "O_O_bonds": 0}, "structure_from_the_learned_potentials": {"cell_angstrom": [10.5, 10.5, 31.0], "elements": "Si O Si Si Si O O Si O O Si O O O O O Si O Si O O O O Si O Si Si O O O O Si O O O Si Si Si O O O Si Si Si Si O Si O O O O O O Si O O Si O O O O O O O O O Si O O Si O O Hf Hf O O O O Hf O Hf O O O O O O O Hf O O O O Hf Hf O O O Hf Hf O O Hf Hf O O O Hf O O O O O O O Hf Hf O Hf O O O O O O O O Hf O Hf O Hf Hf O O Hf O Hf O Hf O Hf Hf O O O Mo Mo Gd O O O Mo O O O O O O O O O Gd O O Mo O Mo O O O Mo O", "tags": "00010100000110000111010101100011010000111011011010101100001101001110101121222121112211121121222212212221221122112221221111221112121121122122111111111111111111111111111111111", "positions_angstrom": [[4.517, 4.554, 6.42], [3.075, 4.313, 7.113], [4.161, 9.939, 6.437], [3.843, 9.42, 11.143], [8.043, 7.101, 6.503], [1.114, 1.787, 12.06], [4.951, 3.144, 5.763], [3.866, 0.668, 8.918], [1.1, 3.578, 8.78], [8.564, 9.489, 8.868], [5.426, 1.963, 6.78], [9.569, 0.382, 10.942], [8.636, 1.248, 16.125], [9.339, 2.092, 8.508], [1.422, 2.11, 6.673], [8.844, 5.83, 5.906], [1.598, 0.598, 7.253], [4.684, 8.21, 10.518], [2.304, 2.786, 12.586], [7.788, 8.86, 11.223], [9.036, 8.365, 6.565], [3.7, 6.055, 11.794], [6.899, 2.22, 7.346], [7.441, 7.854, 12.434], [2.257, 0.732, 8.732], [5.002, 6.742, 11.115], [9.049, 9.435, 10.391], [7.51, 6.721, 8.0], [4.508, 1.939, 8.134], [8.569, 0.456, 6.611], [1.984, 6.12, 16.866], [0.899, 9.651, 16.313], [5.689, 4.797, 7.527], [9.245, 4.166, 13.449], [2.621, 10.382, 6.218], [6.006, 6.187, 8.299], [9.541, 4.578, 6.622], [8.461, 1.982, 7.127], [2.305, 9.051, 10.896], [5.673, 5.966, 9.864], [10.283, 8.379, 10.506], [9.264, 9.726, 7.401], [2.345, 5.892, 12.684], [1.5, 6.684, 15.453], [1.624, 3.633, 7.227], [2.976, 2.192, 13.956], [9.768, 1.344, 15.002], [5.227, 0.574, 5.965], [6.086, 6.986, 12.287], [0.638, 4.596, 6.362], [1.23, 6.964, 12.131], [5.017, 7.252, 7.578], [0.055, 5.95, 15.124], [10.452, 0.655, 12.291], [9.304, 4.631, 8.255], [4.519, 5.859, 5.429], [5.155, 7.275, 5.952], [0.322, 10.137, 7.446], [7.109, 8.883, 13.688], [9.421, 1.204, 13.421], [6.736, 7.377, 5.568], [5.156, 0.726, 14.835], [4.384, 8.617, 5.53], [4.37, 9.854, 8.076], [0.545, 9.655, 12.653], [9.773, 3.898, 10.681], [0.974, 8.479, 11.597], [8.979, 3.137, 6.105], [4.152, 9.449, 12.759], [10.008, 3.449, 9.14], [1.796, 4.355, 12.585], [1.264, 8.272, 15.562], [3.797, 2.773, 24.051], [2.248, 6.451, 21.442], [9.04, 1.362, 23.566], [3.799, 1.401, 25.525], [2.05, 3.891, 23.749], [7.397, 7.07, 16.935], [0.298, 2.776, 24.046], [0.532, 1.643, 18.165], [5.526, 1.03, 21.454], [2.084, 5.039, 19.919], [5.546, 1.362, 23.565], [3.795, 6.66, 25.496], [0.009, 2.806, 15.246], [0.326, 7.262, 21.78], [7.461, 2.535, 21.936], [2.052, 9.147, 23.737], [5.506, 6.521, 21.37], [10.175, 4.412, 17.515], [7.298, 4.221, 25.57], [7.027, 5.224, 21.436], [3.794, 4.218, 25.571], [0.301, 8.031, 24.017], [5.546, 5.369, 25.135], [9.046, 3.888, 23.754], [1.884, 10.354, 19.719], [3.803, 9.457, 25.555], [9.05, 0.106, 25.143], [9.044, 0.614, 18.0], [5.545, 3.889, 23.759], [0.3, 4.221, 25.564], [7.3, 8.027, 24.021], [3.808, 3.776, 20.437], [0.297, 6.661, 25.489], [5.543, 6.616, 23.543], [3.778, 2.51, 21.994], [8.84, 6.427, 21.419], [5.555, 9.145, 23.74], [2.05, 6.62, 23.539], [0.323, 0.152, 15.201], [3.694, 0.053, 21.608], [7.295, 1.403, 25.527], [0.302, 9.458, 25.555], [0.3, 1.402, 25.516], [9.147, 1.105, 21.48], [3.802, 8.028, 24.019], [7.295, 6.661, 25.498], [7.466, 3.648, 20.216], [9.314, 4.735, 20.491], [9.23, 10.278, 19.919], [2.955, 2.777, 17.302], [9.042, 6.617, 23.54], [7.304, 9.458, 25.56], [8.94, 7.661, 19.897], [2.184, 7.63, 19.764], [7.383, 0.053, 21.591], [2.049, 5.369, 25.128], [8.793, 2.218, 19.557], [7.295, 2.774, 24.052], [0.292, 2.5, 21.75], [7.43, 9.16, 19.979], [9.047, 5.368, 25.13], [4.063, 8.18, 18.204], [7.206, 7.76, 21.898], [5.553, 0.106, 25.144], [2.053, 1.364, 23.564], [3.261, 6.434, 18.305], [9.05, 9.146, 23.738], [2.053, 0.107, 25.141], [5.549, 9.838, 20.241], [1.953, 1.068, 21.481], [3.677, 9.35, 19.772], [4.687, 5.502, 19.592], [3.853, 5.197, 21.901], [7.155, 4.718, 18.471], [5.408, 9.638, 14.119], [9.768, 4.409, 15.82], [0.309, 8.84, 20.03], [3.979, 0.631, 18.666], [3.732, 2.768, 11.744], [6.319, 7.352, 19.523], [8.768, 4.856, 11.98], [2.327, 2.415, 19.872], [4.878, 5.896, 17.042], [2.247, 10.417, 16.817], [2.524, 6.303, 14.244], [4.208, 0.332, 10.453], [5.943, 1.076, 12.478], [8.626, 6.708, 12.428], [7.212, 4.336, 11.679], [5.674, 3.529, 13.796], [0.344, 3.514, 19.494], [3.826, 7.797, 21.715], [0.331, 10.374, 21.82], [6.356, 6.253, 17.974], [4.85, 8.602, 15.292], [4.838, 2.189, 13.222], [5.574, 2.689, 20.115], [7.433, 10.049, 18.207], [8.098, 4.469, 15.795], [2.447, 1.33, 18.033], [10.364, 9.515, 17.565]]}, "structure_after_r2SCAN": {"cell_angstrom": [10.5, 10.5, 31.0], "elements": "Si O Si Si Si O O Si O O Si O O O O O Si O Si O O O O Si O Si Si O O O O Si O O O Si Si Si O O O Si Si Si Si O Si O O O O O O Si O O Si O O O O O O O O O Si O O Si O O Hf Hf O O O O Hf O Hf O O O O O O O Hf O O O O Hf Hf O O O Hf Hf O O Hf Hf O O O Hf O O O O O O O Hf Hf O Hf O O O O O O O O Hf O Hf O Hf Hf O O Hf O Hf O Hf O Hf Hf O O O Mo Mo Gd O O O Mo O O O O O O O O O Gd O O Mo O Mo O O O Mo O", "tags": "00010100000110000111010101100011010000111011011010101100001101001110101121222121112211121121222212212221221122112221221111221112121121122122111111111111111111111111111111111", "positions_angstrom": [[4.517, 4.554, 6.42], [3.075, 4.313, 7.113], [4.161, 9.939, 6.437], [3.883, 9.284, 11.065], [8.043, 7.101, 6.503], [1.226, 1.583, 12.067], [4.951, 3.144, 5.763], [3.866, 0.668, 8.918], [1.1, 3.578, 8.78], [8.564, 9.489, 8.868], [5.426, 1.963, 6.78], [9.628, 0.195, 11.039], [9.248, 0.85, 16.4], [9.339, 2.092, 8.508], [1.422, 2.11, 6.673], [8.844, 5.83, 5.906], [1.598, 0.598, 7.253], [4.843, 8.135, 10.496], [2.406, 2.587, 12.609], [7.865, 8.653, 11.22], [9.036, 8.365, 6.565], [3.778, 5.921, 11.679], [6.899, 2.22, 7.346], [7.511, 7.707, 12.481], [2.257, 0.732, 8.732], [5.092, 6.649, 11.098], [9.096, 9.289, 10.385], [7.51, 6.721, 8.0], [4.508, 1.939, 8.134], [8.569, 0.456, 6.611], [2.691, 5.775, 16.892], [1.437, 9.239, 16.38], [5.689, 4.797, 7.527], [9.558, 4.022, 13.55], [2.621, 10.382, 6.218], [6.006, 6.187, 8.299], [9.541, 4.578, 6.622], [8.461, 1.982, 7.127], [2.393, 8.794, 10.722], [5.77, 5.877, 9.857], [10.336, 8.218, 10.452], [9.264, 9.726, 7.401], [2.469, 5.685, 12.612], [1.991, 6.29, 15.548], [1.624, 3.633, 7.227], [3.022, 2.015, 14.014], [10.25, 0.944, 15.163], [5.227, 0.574, 5.965], [6.148, 6.849, 12.299], [0.638, 4.596, 6.362], [1.335, 6.762, 12.098], [5.017, 7.252, 7.578], [0.526, 5.541, 15.394], [10.603, 0.413, 12.338], [9.304, 4.631, 8.255], [4.519, 5.859, 5.429], [5.155, 7.275, 5.952], [0.322, 10.137, 7.446], [7.141, 8.741, 13.706], [9.708, 0.808, 13.632], [6.736, 7.377, 5.568], [5.02, 0.419, 14.904], [4.384, 8.617, 5.53], [4.37, 9.854, 8.076], [0.753, 9.422, 12.59], [9.763, 3.852, 10.689], [1.082, 8.258, 11.499], [8.979, 3.137, 6.105], [4.102, 9.275, 12.696], [10.008, 3.449, 9.14], [1.915, 4.152, 12.495], [1.729, 7.87, 15.6], [4.53, 2.126, 24.217], [2.994, 5.854, 21.606], [9.773, 0.715, 23.732], [4.532, 0.754, 25.691], [2.782, 3.244, 23.915], [8.073, 6.481, 17.18], [1.031, 2.129, 24.212], [1.201, 1.05, 18.371], [6.254, 0.436, 21.635], [2.803, 4.456, 20.075], [6.278, 0.715, 23.731], [4.528, 6.013, 25.662], [0.447, 2.44, 15.247], [1.06, 6.64, 21.931], [8.176, 1.912, 22.117], [2.785, 8.5, 23.903], [6.219, 5.919, 21.562], [10.768, 3.863, 17.694], [8.03, 3.574, 25.736], [7.733, 4.629, 21.616], [4.527, 3.571, 25.737], [1.033, 7.384, 24.183], [6.278, 4.722, 25.301], [9.778, 3.241, 23.92], [2.624, 9.788, 19.844], [4.536, 8.81, 25.721], [9.783, -0.541, 25.309], [9.673, 0.077, 18.214], [6.278, 3.242, 23.925], [1.032, 3.574, 25.73], [8.033, 7.38, 24.187], [4.532, 3.178, 20.607], [1.029, 6.014, 25.655], [6.276, 5.969, 23.709], [4.507, 1.898, 22.161], [9.554, 5.828, 21.601], [6.287, 8.498, 23.906], [2.782, 5.973, 23.705], [0.859, -0.216, 15.296], [4.413, -0.552, 21.728], [8.027, 0.756, 25.693], [1.034, 8.811, 25.721], [1.032, 0.755, 25.682], [9.864, 0.486, 21.66], [4.534, 7.381, 24.185], [8.027, 6.014, 25.664], [8.18, 3.059, 20.429], [10.011, 4.129, 20.705], [9.923, 9.686, 20.092], [3.545, 2.25, 17.49], [9.774, 5.97, 23.706], [8.037, 8.811, 25.726], [9.63, 7.054, 20.08], [2.985, 7.048, 19.938], [8.099, -0.557, 21.775], [2.782, 4.722, 25.294], [9.483, 1.624, 19.766], [8.027, 2.128, 24.218], [1.018, 1.873, 21.927], [8.135, 8.565, 20.168], [9.78, 4.722, 25.296], [4.829, 7.571, 18.339], [7.932, 7.148, 22.086], [6.285, -0.54, 25.31], [2.786, 0.717, 23.73], [3.947, 5.869, 18.409], [9.782, 8.499, 23.904], [2.786, -0.54, 25.307], [6.268, 9.299, 20.383], [2.682, 0.46, 21.645], [4.428, 8.798, 19.869], [5.359, 4.957, 19.765], [4.571, 4.577, 22.068], [7.834, 4.143, 18.716], [5.38, 9.402, 14.057], [10.265, 3.969, 16.028], [1.031, 8.237, 20.159], [4.677, 0.015, 18.701], [3.881, 2.547, 11.848], [7.01, 6.777, 19.749], [8.897, 4.712, 12.151], [3.076, 1.81, 20.053], [5.558, 5.254, 17.23], [2.828, 9.918, 16.892], [2.788, 5.963, 14.167], [4.192, 0.248, 10.445], [5.986, 0.725, 12.643], [8.698, 6.568, 12.568], [7.33, 4.144, 12.024], [5.811, 3.172, 13.999], [1.06, 2.936, 19.67], [4.564, 7.169, 21.94], [1.066, 9.762, 21.956], [7.013, 5.66, 18.203], [4.829, 8.248, 15.135], [4.909, 1.915, 13.358], [6.292, 2.111, 20.312], [8.105, 9.475, 18.415], [8.588, 3.98, 16.041], [3.108, 0.75, 18.179], [10.956, 9.035, 17.661]]}, "run_times": ["melt and quench of 2 cells with the learned potential PET-MAD, 64 runs (173 atoms): 2,677 to 6,083 s each on 4 vCPUs (AMD EPYC, Intel Xeon).", "r²SCAN relaxation in VASP, 128 runs (173 atoms): 1,698 to 10,120 s each on 16 vCPUs (AMD EPYC, Intel Xeon).", "HSE06 single point in VASP, 4 runs (173 atoms): 1,449 to 2,208 s each on 16 vCPUs (AMD EPYC, Intel Xeon)."]}